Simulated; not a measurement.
{"formula": "Rb4GeO4", "space_group": "P2_1/c", "property": "elastic stiffness", "method": {"name": "r²SCAN, from the stresses under strains of about 1% with the atoms relaxed, at 0 K", "program": "dft", "known_error": "In our tests of r²SCAN on semiconductors and insulators without moments, the bulk modulus was typically 6% from the measured one (167 crystals), and the shear modulus 4%, mostly too high (57)."}, "notes": ["The constants are the independent ones, in Voigt's notation, with x along a and y in the plane of a and b.", "The first three moduli are a polycrystal's, as Hill's means of Reuss's and Voigt's bounds, and they give the sound speeds and the Debye temperature. The hydrostatic bulk modulus is a single crystal's, in the limit of zero pressure. The minimum conductivity is Cahill's estimate of what vibrations alone would carry in the same solid fully disordered, at high temperature, and isn't the crystal's.", "An elastically stable crystal can still have unstable vibrations.", "The remaining notes are on the crystal's structure and ground state.", "The gap in r²SCAN is typically 20 to 30% too narrow, by our tests."], "values": {"bulk_modulus_GPa": 29.8, "shear_modulus_GPa": 11.1, "young_modulus_GPa": 29.7, "poisson_ratio": 0.33, "elastically_stable": true, "elastic_constants_GPa": {"C11": 58.6, "C12": 28.1, "C13": 26.1, "C22": 46.1, "C23": 9.3, "C33": 49.8, "C44": 7.9, "C55": 15.7, "C66": 6.6, "C15": -1.5, "C25": -0.7, "C35": -1.9, "C46": 0.1}, "density_g_per_cm3": 4.24, "hydrostatic_bulk_modulus_GPa": 28.4, "bulk_modulus_bounds_GPa": [28.4, 31.3], "shear_modulus_bounds_GPa": [10.1, 12.1], "universal_anisotropy_index": 1.1, "bulk_over_shear_modulus": 2.69, "young_moduli_along_x_y_z_GPa": [32.8, 32.4, 37.8], "linear_compressibilities_along_x_y_z_per_TPa": [1.56, 17.5, 16.1], "longitudinal_sound_speed_km_per_s": 3.24, "transverse_sound_speed_km_per_s": 1.62, "mean_sound_speed_km_per_s": 1.82, "debye_temperature_K": 197, "minimum_lattice_thermal_conductivity_W_per_m_K": 0.48}, "structure": {"cell": {"a": 11.042, "b": 6.768, "c": 10.847, "beta": 112.43}, "sites": [["Rb", "4e", 0.0698, 0.082, 0.2074], ["Rb", "4e", 0.1545, 0.6167, 0.0735], ["Rb", "4e", 0.3755, 0.6752, 0.8924], ["Rb", "4e", 0.4163, 0.1818, 0.7864], ["Ge", "4e", 0.2389, 0.1252, 0.986], ["O", "4e", 0.0876, 0.2268, 0.9755], ["O", "4e", 0.2105, 0.5086, 0.3365], ["O", "4e", 0.311, 0.5302, 0.6287], ["O", "4e", 0.3485, 0.1739, 0.5004]], "relaxed_in": "r²SCAN", "starting_structure": "a measured one from the Crystallography Open Database"}, "ground_state": {"method": "r²SCAN", "program": "dft", "energy_above_hull_meV_per_atom": 0, "magnetic_order": "none"}, "run_times": {"this_property": ["r²SCAN relaxation in a fixed cell for the elastic constants, 9 runs (36 atoms, 32 k-points): from 27 s (4 steps) to 71 s (5 steps) on 16 vCPUs, summing to 7.4 min."]}}